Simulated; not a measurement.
{"formula": "SrAu2Zn3", "space_group": "P6/mmm", "property": "plasma frequency and Fermi velocity", "method": {"name": "r²SCAN", "program": "The DFT code and BoltzTraP2 26.3.1", "known_error": "In our tests on 28 metals, its plasma frequencies missed the measured ones by 13% in the median and were mostly too high, most of all in the magnets Fe and FeSn, at 1.7 and 2.6 times the measured."}, "notes": ["BoltzTraP2 interpolated the bands from 896 irreducible k-points. The sums over the Fermi surface are at 300 K, without spin–orbit coupling. The plasma frequency is Drude's, unscreened. All electrons are taken to have one mean free path λ, which isn't calculated. Correlations that make electrons heavier are left out."], "values": {"plasma_frequency_eV": 6.51, "rms_fermi_velocity_1e5_m_per_s": 8.94, "resistivity_times_mean_free_path_1e-16_ohm_m2": 11.4, "lowest_plasma_frequency_eV": 5.51, "highest_plasma_frequency_eV": 8.14, "resistivity_times_mean_free_path_along_best_axis_1e-16_ohm_m2": 7.91, "resistivity_times_mean_free_path_along_worst_axis_1e-16_ohm_m2": 14.6}, "structure": {"cell": {"a": 5.572, "c": 4.337}, "sites": [["Sr", "1a", 0, 0, 0], ["Au", "2c", "1/3", "2/3", 0], ["Zn", "3g", 0.5, 0, 0.5]], "relaxed_in": "r²SCAN", "starting_structure": "a calculated one from the Alexandria database"}, "ground_state": {"method": "r²SCAN", "program": "dft", "energy_above_hull_meV_per_atom": 31, "magnetic_order": "none"}, "notes_on_the_results": {"notes": ["The plasma frequency is 5.51 eV in the ab plane and 8.14 along c, with a root mean square of 6.51. On their own k-mesh, these sums have 0.39 states per eV and atom at the Fermi level.", "The resistivity times λ is 14.6 × 10⁻¹⁶ Ω m² in the ab plane and 7.91 along c, with a harmonic mean of 11.4."]}, "run_times": {"this_property": ["r²SCAN single point with band energies, 2 runs (6 atoms, 441 k-points): 12 s (bands at 72 k-points) and 14 s (bands at 152 k-points) on 4 vCPUs (AMD EPYC).", "r²SCAN single point with band energies, 5 runs (6 atoms, 441 k-points): from 6 s (bands at 363 k-points) to 12 s (bands at 896 k-points) on 16 vCPUs (AMD EPYC), summing to 50 s.", "BoltzTraP2, band interpolation and Boltzmann transport, 4 runs (6 atoms, 4 bands): from 8 s (72 irreducible k-points) to 13 s (896 irreducible k-points) on 4 vCPUs (AMD EPYC), summing to 42 s.", "Together these used 18 vCPU-minutes."]}}